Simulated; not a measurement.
{"formula": "Ni2ZrGa", "space_group": "P6_3/mmc", "property": "Bader charges", "method": {"name": "r²SCAN, with Bader's analysis of the density", "program": "our DFT code", "known_error": "In our tests on over 100 crystals, our DFT code's and VASP's mean charges of an element differed by 0.01 e in the median, and by about 0.3 e at most, in perchlorates, where our DFT code's match a calculation with all the electrons."}, "notes": ["A Bader charge is not an oxidation state: in a salt it's usually smaller, and in an alloy it also counts how the atoms share the space.", "Our own script averages the atoms' charges, and gives any maximum of the density on a bond between two like atoms of a non-metal or metalloid to those atoms.", "Electrons between the atoms, as in an electride, count as an atom's unless the density has a maximum there."], "values": {"mean_charges_e": {"Ni": -0.82, "Zr": 1.66, "Ga": -0.01}, "mean_basin_volumes_Å3": {"Ni": 14.7, "Zr": 13.5, "Ga": 14.7}}, "structure": {"cell": {"a": 4.061, "c": 8.049}, "sites": [["Ni", "4f", "1/3", "2/3", 0.584], ["Zr", "2c", "1/3", "2/3", 0.25], ["Ga", "2a", 0, 0, 0]], "relaxed_in": "r²SCAN", "starting_structure": "a calculated one from the Open Quantum Materials Database"}, "ground_state": {"method": "r²SCAN", "program": "our DFT code", "energy_above_hull_meV_per_atom": 0, "magnetic_order": "none"}, "run_times": {"this_property": ["Our DFT code, r²SCAN single point with Bader charges (8 atoms, 864 k-points): 26 s on 4 vCPUs (AMD EPYC)."]}}